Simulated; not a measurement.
{"formula": "Bi2Se4Cl7", "space_group": "P-1", "property": "point defect", "of": {"defect": "Se vacancy", "site": ["Se", "2i", 0.4589, 0.5724, 0.8185]}, "method": {"name": "r²SCAN+rVV10 supercell at one k-point, searched from several starting structures in PBEsol, corrected for its size, and set against HSE06's band edges", "program": "VASP 6.6.1, with our DFT code for the band edges and the permittivity, and pydefect 0.10.1 for the correction", "known_error": "Seven anion vacancies' levels were 0.6 eV from measured ones on average; formation energies were 0.5 eV off for Schottky and Frenkel pairs, nearly all in halides, and a like calculation of neutral oxygen vacancies was 0.8 eV off."}, "notes": ["Only the nearest neighbours are listed, so longer bonds may be left out."], "caution": "Some of these results are doubtful; see the notes after them.", "values": {"stable_charges": null, "transition_levels": null, "formation_energy_with_fermi_level_at_valence_band_top_eV": null, "formation_energy_with_fermi_level_in_mid_gap_eV": null}, "structure": {"cell": {"a": 10.363, "b": 11.641, "c": 13.467, "alpha": 75.8, "beta": 85.77, "gamma": 68.82}, "sites": [["Bi", "2i", -0.0066, 0.1664, 0.1937], ["Bi", "2i", 0.2156, 0.9657, 0.5042], ["Bi", "2i", 0.323, 0.9436, 0.0085], ["Bi", "2i", 0.3633, 0.1638, 0.6853], ["Se", "2i", 0.0603, 0.5098, 0.3057], ["Se", "2i", 0.1269, 0.6029, 0.4184], ["Se", "2i", 0.1405, 0.6147, 0.1574], ["Se", "2i", 0.2486, 0.4522, 0.0736], ["Se", "2i", 0.3591, 0.4702, 0.4187], ["Se", "2i", 0.4, 0.307, 0.2053], ["Se", "2i", 0.4036, 0.5869, 0.2618], ["Se", "2i", 0.4589, 0.5724, 0.8185], ["Cl", "2i", 0.0269, 0.9301, 0.3916], ["Cl", "2i", 0.0933, 0.5934, 0.8416], ["Cl", "2i", 0.1291, 0.2031, 0.0268], ["Cl", "2i", 0.1675, 0.1161, 0.7993], ["Cl", "2i", 0.1726, 0.8992, 0.1649], ["Cl", "2i", 0.1943, 0.7649, 0.6293], ["Cl", "2i", 0.1987, 0.1524, 0.3016], ["Cl", "2i", 0.207, 0.2333, 0.5258], ["Cl", "2i", 0.2419, 0.7807, 0.934], ["Cl", "2i", 0.2953, 0.4022, 0.6757], ["Cl", "2i", 0.3942, 0.7962, 0.4138], ["Cl", "2i", 0.4343, 0.9261, 0.6256], ["Cl", "2i", 0.4606, 0.0198, 0.1332], ["Cl", "2i", 0.473, 0.2647, 0.9234]], "relaxed_in": "r²SCAN+rVV10", "starting_structure": "a calculated one from the Materials Project"}, "ground_state": {"method": "r²SCAN+rVV10", "program": "our DFT code", "energy_above_hull_meV_per_atom": 4, "magnetic_order": "none"}, "notes_on_the_results": {"notes": ["Charges from +2 to −2 were calculated, in a supercell of 52 atoms whose images lie 10.4 Å apart. There, at one mean-value k-point, away from Γ, VASP relaxed 18 defect structures with PBEsol, and then, with r²SCAN+rVV10, the best at each charge that the defect held. A relaxation stops, often at its first step in the second functional, once it is predicted to gain under 4 meV more in the first or 8 meV in the second, and that gain is counted. One that runs out of steps may have up to 50 meV left. The size correction (after Kumagai and Oba) uses a static permittivity of 9.9 to 16.9 by axis. Of three sites it is on the one that is lowest at a charge of 0, by 0.05 and 0.11 eV in PBEsol. Its other charges were started only there, and on another site its levels may differ. Of the eight sites that Se has, only three were calculated.", "The band edges are HSE06's, by our DFT code, 1.6 eV apart. Aligned by the mean electrostatic potential, HSE06's valence-band top lies 0.39 eV below r²SCAN+rVV10's, and its conduction-band bottom 0.09 eV above r²SCAN+rVV10's, whose gap is 1.11 eV with the supercell's settings. These values leave out spin–orbit coupling, which hardly changes the ground state's gap. Unless it is said below, a deep level stays put while those edges move, so its depth changes by that edge's shift.", "The defect's levels aren't settled, since at a charge of +2 the whole cell rearranged. Started from the same rearrangement, the perfect supercell gains nothing that matters in PBEsol, so the rearrangement is the defect's own, and reaches too far for this cell.", "The study goes on without counting those runs of the defect, so none of the numbers below is settled. That leaves no calculated state at a charge of +2, though one there may be stable. It may lie far lower, so any formation energy below may be far too high, and any charge beyond those that were calculated is a guess. As the Fermi level rises through the gap, the defect's charge goes from +1 to 0, then −1. (+1/0) lies 0.61 eV above the valence-band top and 0.97 eV below the conduction-band bottom. (0/−1) lies 1.18 eV above the valence-band top and 0.41 eV below the conduction-band bottom.", "At a charge of 0, one Se atom nearby moves 1.6 Å, to lie between two empty sites, and then has 2 Se at 2.31 to 2.42 Å, and 4 atoms have between them formed 2 Se–Se bonds of 2.31 to 2.79 Å. At a charge of −1, with one unpaired electron and 78% of the atoms' spin on four Se, one Se atom nearby moves 1.6 Å, to lie between two empty sites, and then has 2 Se at 2.29 to 2.42 Å. At a charge of +1, with one unpaired electron and 68% of the atoms' spin on two Se, one Se atom nearby moves 1.8 Å, to lie between two empty sites, and then has 2 Se at 2.33 to 2.38 Å, while one other Se atom moves 1.0 Å, and 5 atoms have between them formed 2 Se–Se bonds of 2.33 to 2.79 Å and 1 Cl–Se bond of 2.42 Å.", "Formation energy, not settled: 0.71 eV with the Fermi level in mid-gap (0.10 eV at the valence-band top and 0.30 eV at the conduction-band bottom), with a chemical potential, counted from the element at 0 K, of 0.00 eV for Se, in equilibrium with elemental Se, solid Bi₂Se₂Cl₇ from the Materials Project and solid BiCl₃ from our own calculations. By these energies the crystal can't form from Cl₂ at 1000 K and 1 bar (−1.20 eV for Cl), so, of the growths that its competing phases allow, the one that needs the least of that gas is taken, whether or not it is the best. These energies put the crystal 4 meV per atom above its competing phases of other formulas, which is within the functional's error, so it is taken as level with them, which narrows the chemical potentials' range or fixes them.", "At a charge of +1 the defect can capture an electron from the conduction-band bottom, which frees 0.97 eV. Its luminescence isn't settled, since its levels aren't, so these numbers are only for information. The atoms then move, by 10.2 amu^½ Å in mass-weighted distance, and give 0.56 eV to phonons, so the emission peaks at 0.41 eV. Of that relaxation, 0.21 eV is the correction for the cell's size, mostly for the ions' polarisation beyond it. The motion and its forces are only those within the cell. By the forces that set off that motion, the phonons' mean energy is 16 meV, and so the Huang–Rhys factor is 35. That makes the band 0.22 eV wide at half its height in the cold, and 0.41 eV at 300 K. The two states' parabolas cross 0.08 eV up, which is the classical barrier to capture without light. Any error in HSE06's gap passes into these energies.", "At a charge of +2 and −2 at least one starting structure didn't settle, or rearranged the whole cell, and is left out.", "These further numbers aren't settled. A state at a charge of +2 isn't counted, since the whole cell rearranged. If it is counted, then by r²SCAN+rVV10's own states, at +2, +1, 0, −1 and −2, (+2/+1) lies 0.45 eV above the valence-band top.", "The remaining notes are on the crystal's structure and ground state.", "Spin–orbit coupling narrows the gap in r²SCAN+rVV10 little, if at all. In our tests on such compounds of Pb, Bi or Po, that gap was typically 20 to 30% narrower than HSE06's, which may itself be too wide."]}, "run_times": {"this_property": ["Our DFT code, r²SCAN single point, 2 runs (52 atoms): 14 s (8 k-points) and 42 s (36 k-points) on 16 vCPUs.", "Our DFT code, r²SCAN single point with band energies, 4 runs (52 atoms): from 22 s (8 k-points, bands at 15 k-points) to 1.7 min (8 k-points, bands at 59 k-points) on 16 vCPUs, summing to 3.6 min.", "Our DFT code, HSE06 single point with band energies (52 atoms, 4 k-points, bands at 3 k-points): 27 min on 32 vCPUs (Intel Xeon).", "Our DFT code, r²SCAN DFPT Γ-point phonons, permittivity and Born charges with their ground state (52 atoms, 18 k-points, further k-points of its own for the field's response): 49 min on 16 vCPUs (Intel Xeon).", "pydefect, finite-size charge corrections, 17 runs: 2 to 5 s each on 4 vCPUs (AMD EPYC), summing to 58 s.", "Its runs, timed or not, include those on the perfect crystal, and any on an element, but not those behind its hull of competing phases."]}}